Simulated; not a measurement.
{"formula": "TlAgIrF6", "space_group": "C2", "property": "effective masses", "method": {"name": "r²SCAN without spin–orbit coupling or phonons, as the bare bands' conductivity masses, averaged over each edge's carriers at 300 K", "program": "The DFT code and BoltzTraP2 26.3.1"}, "notes": ["A carrier's mass is the harmonic mean over directions.", "The distance to the next band is the least at one k-point, among the states within 0.1 eV of the edge.", "A density-of-states mass is that of one band with both spins which would hold as many carriers.", "Spin–orbit coupling on its heavy atoms can change the masses markedly.", "The moments are held in their order, which a real crystal may have lost at 300 K. Another order, even of nearly the same energy, can halve or double a heavy mass.", "Values are capped at 50 mₑ. A heavier mass is only rough, and the interpolation's noise can make it far too light.", "Coordinates of k are in the reciprocal axes of the conventional cell.", "The remaining notes are on the crystal's structure and ground state.", "With spin–orbit coupling a gap in r²SCAN is usually too narrow, so it needn't be nearer the real one than the gap without.", "The magnetic orders were compared without spin–orbit coupling, which is strong on Ir, and can change which is lowest.", "r²SCAN can choose the wrong magnetic order, or give one to a crystal that really has none."], "caution": "Some of these results are doubtful; see the notes after them.", "structure": {"cell": {"a": 6.267, "b": 10.039, "c": 5.319, "beta": 90.91}, "sites": [["Tl", "2a", 0, 0, 0], ["Ag", "2b", 0, 0.692, 0.5], ["Ir", "2b", 0, 0.3415, 0.5], ["F", "4c", 0.1371, 0.4815, 0.6919], ["F", "4c", 0.1454, 0.2064, 0.6956], ["F", "4c", 0.2444, 0.8379, 0.7157]], "relaxed_in": "r²SCAN", "starting_structure": "a calculated one from the Alexandria database"}, "values": {"electron_mass_mₑ": 30, "electron_masses_by_direction_mₑ": {"along [101]": 13, "along b": "over 50", "at 9° from [10−1]": "over 50"}, "electron_density_of_states_mass_mₑ": 18, "effective_density_of_conduction_states_at_300_K_per_cm3": 1.9e+21, "conduction_bottom_at": "zone-boundary point k = (0, 0, 0.5)", "distance_to_the_next_conduction_band_of_its_spin_eV": 2.39, "distance_to_the_conduction_bottom_of_the_other_spin_eV": 2.21, "hole_mass_mₑ": 6.8, "hole_masses_by_direction_mₑ": {"at 20° from [10−1]": 4.9, "along b": 7.5, "at 20° from the normal to the ab plane": 9.5}, "hole_density_of_states_mass_mₑ": 5.5, "effective_density_of_valence_states_at_300_K_per_cm3": 3.2e+20, "valence_top_at": "near k = (0.67, 0, 0.23)", "distance_to_the_next_valence_band_of_its_spin_eV": 0.04, "distance_to_the_valence_top_of_the_other_spin_eV": 0.18}, "ground_state": {"method": "r²SCAN", "program": "dft", "energy_above_hull_meV_per_atom": 24, "magnetic_order": "ferromagnetic", "kind_of_order_is_decided_in_this_method": false}, "notes_on_the_results": {"notes": ["Electrons, whose edge lies at the zone-boundary point k = (0, 0, 0.5): 13.3 mₑ along [101], 53 along b and 170 at 9° from [10−1], with a harmonic mean of 30.0. Their density-of-states mass, that of one band with both spins which would hold as many carriers as all their valleys do, is 17.9 mₑ. At the edge's own wavevector, the next band of its spin lies 2.82 eV higher. Among the states within 0.1 eV of the edge, that vertical distance falls to about 2.39 eV. The other spin's edge lies about 2.21 eV higher.", "The gap of these bands, 0.46 eV, is well under HSE06's, 1.96, so their edges may be other states than the real ones, or have other shapes.", "The remaining notes are on the crystal's structure and ground state.", "The crystal's relaxation began in space group P312 with 9 atoms in the primitive cell, and didn't keep that symmetry.", "The magnetic order is undecided, since the lowest states are too close to rank with confidence.", "Without a U, the gap in r²SCAN of a compound with moments on an open d shell can be several times too narrow."], "on_the_method": {"known_error": "We have no test on magnets or on bands as narrow as its electrons' and holes', whose masses depend strongly on the functional, and whose real carriers often hop as small polarons."}}, "run_times": {"this_property": ["r²SCAN single point with band energies, 5 runs (9 atoms, 240 k-points, spin-polarised): from 18 s (bands at 1 k-point) to 56 s (bands at 320 k-points) on 16 vCPUs (Intel Xeon), summing to 3.3 min.", "BoltzTraP2, band interpolation and Boltzmann transport (9 atoms, 5 bands, 348 irreducible k-points): 4 s on 4 vCPUs (AMD EPYC).", "Together these used 53 vCPU-minutes."]}}